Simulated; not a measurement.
{"formula": "Sr2CaMg", "space_group": "P4mm", "property": "surface energy and work function", "of": {"face": "(1 0 1)", "terminations": ["Ca, with Sr at 0.82 Å beneath it as cut", "Mg, with Sr at 1.09 Å beneath it as cut"]}, "method": {"name": "r²SCAN on a slab", "program": "dft", "known_error": "In our r²SCAN tests, work functions were 0.2 eV too low on average and up to 0.7 (37 faces of 16 crystals), and five elements' mean surface energies within 21% of measurement; compounds' are untested."}, "notes": ["The surface stress is rough: in our test on one face of a metal, it went from 0.8 to 1.9 N/m with the mesh and the thickness.", "The slab's two sides differ, so its energy and stress are their means, and any pair of numbers is in the order of the terminations.", "The slab is bare and stoichiometric. A learned potential (PET-OMat) chose its cut and starting positions, from which r²SCAN relaxed it, with its middle held. A reconstruction may have been missed, and no other thickness was tried."], "structure": {"cell": {"a": 4.15, "c": 10.137}, "sites": [["Sr", "1a", 0, 0, 0], ["Sr", "1b", 0.5, 0.5, 0.321], ["Ca", "1a", 0, 0, 0.6069], ["Mg", "1b", 0.5, 0.5, 0.7844]], "relaxed_in": "r²SCAN", "starting_structure": "a calculated one from the Alexandria database", "slab": {"atoms": 16, "thickness_A": 15.4, "surface_cell": {"a": 4.15, "b": 10.95, "gamma": 90.0}}}, "values": {"mean_surface_energy_J_per_m2": 0.51, "work_function_eV": [2.83, 2.99], "mean_tensile_surface_stress_averaged_over_directions_N_per_m": 0.1, "outer_atoms_move_out_from_slab_middle_A": [{"Ca": -0.16}, {"Mg": -0.32}]}, "ground_state": {"method": "r²SCAN", "program": "dft", "energy_above_hull_meV_per_atom": 38, "magnetic_order": "none"}, "notes_on_the_results": {"notes": ["The cut breaks 8.8 Sr–Sr (4.15 to 4.38 Å), 4.4 Ca–Mg (3.44 Å), 4.4 Sr–Ca (4.12 Å), 4.4 Sr–Mg (3.66 Å) and 2.2 Ca–Ca (4.15 Å) bonds per nm², for the two new faces together.", "Another cut of this face gives 0.52 J/m², as the mean of its two sides."]}, "run_times": {"this_property": ["The learned potential PET-OMat, first guess at the structure, which DFT may not use (4 atoms): 10 s on 4 vCPUs (AMD EPYC).", "The learned potential PET-OMat, screening and relaxations of candidate slabs, 3 runs (at most 112 atoms): from 42 s (1 face) to 2.2 min (14 faces) on 16 vCPUs (AMD EPYC), summing to 3.7 min.", "r²SCAN relaxation in a fixed cell, 5 runs (cell with vacuum): from 9 s (8 atoms, 81 k-points, 4 steps) to 1.8 min (32 atoms, 18 k-points, 5 steps) on 16 vCPUs, summing to 4.5 min.", "r²SCAN single point, 4 runs: from 46 s (8 atoms, 196 k-points, cell with vacuum) to 58 s (4 atoms, 1,190 k-points) on 4 vCPUs (Intel Xeon), summing to 3.3 min.", "r²SCAN single point, 6 runs: from 16 s (8 atoms, 672 k-points) to 2.3 min (32 atoms, 42 k-points, cell with vacuum) on 16 vCPUs, summing to 5.4 min.", "Together these used 3.9 vCPU-hours.", "These runs were for 5 cuts of its faces together."]}}